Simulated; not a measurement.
{"formula": "Nb4InC2N", "space_group": "P-6m2", "property": "orbital make-up of the electronic states", "method": {"name": "r²SCAN, with Löwdin's projections of the states", "program": "our DFT code", "known_error": "In our tests on 61 crystals, our DFT code and VASP agreed within 0.05 eV on a centre and 1 point on a share nine times in ten, but another choice of orbitals often changes a share by 10 to 60% of itself, and typically moves a centre by 0.1 eV, or by 0.3 for an early metal's d and 0.7 for a metal's p."}, "notes": ["Our DFT code projects the states on free atoms' orbitals, made orthogonal by Löwdin's method, and our own script averages over energy, so counts and shares are approximate.", "A shell's centre is the mean energy of the middle 80% of its filled states, over all its element's atoms, and its marks are the means around their 10% and 90% points. Its count includes its share of the bonds, so a formally empty shell has one too.", "What a shell has below the lowest energy that is counted, as in the 2s bands of N, O and F, is left out, so its count can be short.", "Energies are from the Fermi level, and states are counted down to −12 eV, or −17 for In 5s. A shell may have gaps between its marks, so its centre is a mean and needn't be a level. Weight in a distant band can pull a mark far out, and the centre too.", "Densities of states are of both spins, and are converged to about 5%, except beside narrow peaks and in dips. Those at the Fermi level are averaged over about 0.1 eV, so beside a steep edge they take in its tail.", "The rest of the states lies in shells that aren't named, such as most elements' outer s, or in no orbital, as between the atoms. Most metals' empty p shells aren't projected on, so their neighbours' counts and shares take in part of that weight.", "These states are calculated without spin–orbit coupling, which would split In 5p."], "values": {"filled_shells": {"Nb 4d": {"electrons_per_atom": 3.6, "centre_eV": -3.59, "lower_mark_eV": -6.3, "upper_mark_eV": -0.8}, "In 5s": {"electrons_per_atom": 1.1, "centre_eV": -6.17, "lower_mark_eV": -9.1, "upper_mark_eV": -2.8}, "In 5p": {"electrons_per_atom": 2.1, "centre_eV": -3.47, "lower_mark_eV": -7.5, "upper_mark_eV": -1.6}, "C 2p": {"electrons_per_atom": 3.2, "centre_eV": -5.06, "lower_mark_eV": -6.6, "upper_mark_eV": -3.5}, "N 2p": {"electrons_per_atom": 4.1, "centre_eV": -5.11, "lower_mark_eV": -6.9, "upper_mark_eV": -3.2}}, "states_at_the_fermi_level_per_eV_per_atom": 0.38, "mean_states_per_eV_per_atom_in_ranges_from_the_fermi_level": {"−1.5 to 0 eV": 0.26, "−0.3 to 0 eV": 0.36, "0 to 0.3 eV": 0.41, "0 to 1.5 eV": 0.56}, "shares_at_the_fermi_level_percent": {"Nb 4d": 79, "In 5p": 6, "C 2p": 6, "N 2p": 4, "In 5s": 1, "the rest": 4}, "states_at_the_fermi_level_per_eV_per_atom_of_its_element": {"Nb 4d": 0.6, "In 5s": 0.04, "In 5p": 0.2, "C 2p": 0.096, "N 2p": 0.11}}, "structure": {"cell": {"a": 3.161, "c": 12.515}, "sites": [["Nb", "2g", 0, 0, 0.386], ["Nb", "2h", "1/3", "2/3", 0.1969], ["In", "1a", 0, 0, 0], ["C", "2i", "2/3", "1/3", 0.2879], ["N", "1d", "1/3", "2/3", 0.5]], "relaxed_in": "r²SCAN", "starting_structure": "a calculated one from the Open Quantum Materials Database"}, "ground_state": {"method": "r²SCAN", "program": "our DFT code", "energy_above_hull_meV_per_atom": 40, "magnetic_order": "none"}, "notes_on_the_results": {"notes": ["Within 1.5 eV of the Fermi level the density of states, per eV and atom and averaged over about 0.1 eV, is highest (0.67) at +0.70 eV. Within 1.5 eV of the Fermi level it is lowest (0.14) at −1.00 eV."]}, "run_times": {"this_property": ["Our DFT code, r²SCAN single point with density of states (8 atoms, 507 k-points, 3,456-point k-mesh for the density of states): 48 s on 4 vCPUs (AMD EPYC)."]}}